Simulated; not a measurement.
{"formula": "La6AuAl2", "space_group": "P-62m", "property": "electric field gradients and quadrupole couplings", "method": {"name": "r²SCAN", "program": "dft", "known_error": "These runs use the DFT code's usual PAW data, as the ground state did."}, "notes": ["The gradients are for atoms at rest. Vzz is the tensor's principal value of largest size. A coupling is the size of eQVzz/h, for the isotope's tabulated quadrupole moment Q (Stone, IAEA, INDC(NDS)-0833, 2021). A site's number counts its element's sites in the structure's order.", "Spin–orbit coupling is left out, which can move the gradients at and beside Au. In our tests it moved some heavy elements' by next to nothing, and Bi's in Bi₂Se₃ by over half."], "caution": "Some of these results are doubtful; see the notes after them.", "values": {"sites": {"La1": {"Vzz_1e21_V_per_m2": 15.4, "asymmetry": 0.19, "isotope": "139La", "quadrupole_coupling_size_MHz": 76.8, "highest_NQR_line_MHz": 16.4}, "La2": {"Vzz_1e21_V_per_m2": 8.87, "asymmetry": 0.91, "isotope": "139La", "quadrupole_coupling_size_MHz": 44.2, "highest_NQR_line_MHz": 8.63}, "Au": {"Vzz_1e21_V_per_m2": 30.1, "asymmetry": 0.03, "Vzz_axis": "along c", "isotope": "197Au", "quadrupole_coupling_size_MHz": 399, "highest_NQR_line_MHz": 199}, "Al": {"Vzz_1e21_V_per_m2": 3.11, "asymmetry": 0.06, "isotope": "27Al", "quadrupole_coupling_size_MHz": 11.0, "highest_NQR_line_MHz": 3.31}}}, "structure": {"cell": {"a": 9.041, "c": 3.931}, "sites": [["La", "3f", 0.403, 0, 0], ["La", "3g", 0.7359, 0, 0.5], ["Au", "1a", 0, 0, 0], ["Al", "2d", "1/3", "2/3", 0.5]], "relaxed_in": "r²SCAN", "starting_structure": "a calculated one from the Alexandria database"}, "ground_state": {"method": "r²SCAN", "program": "dft", "energy_above_hull_meV_per_atom": 62, "magnetic_order": "ferromagnetic", "kind_of_order_is_decided_in_this_method": false}, "notes_on_the_results": {"notes": ["By Löwdin's projections in the DFT code, Au's d orbitals hold 9.51 electrons, and dxy + dx²−y² − (dxz + dyz)/2 − dz² is −0.01, with z along the axis of Vzz. These counts move charge from anions to cations, so they compare only between sites with like neighbours, and to about 0.03 electron. A positive imbalance makes Vzz more positive, but uneven p orbitals, which aren't counted, often outweigh it.", "The gradient at Au is less sure than the known error says. Those of linear gold(I) were 11 to 38% too small, and those of square-planar gold(III) up to 1.9 mm/s off, most of all where the measured one is near zero.", "At La1, La2 and Al, a coarser mesh of k-points may change the gradient by up to a quarter, or by 0.04 × 10²¹ V/m² where it is small.", "The gradients are those of the magnetic state, whose order, uneven filling of the orbitals or slight distortion can give a site a gradient or an asymmetry that the structure's symmetry forbids. Where it makes a site's atoms differ, the largest is given. Vzz runs from +13.9 to +15.4 at La1 and from +8.36 to +8.87 at La2. An NQR line leaves out the hyperfine field of that order, which would split it.", "Where the asymmetry is near 1, Vzz's sign and axis say little.", "The remaining notes are on the crystal's structure and ground state.", "The magnetic order is undecided, since the lowest states are too close to rank with confidence. DFT often gives a metal weak moments that the real one lacks, so this one's may not be real.", "In its magnetic order, a distortion shifts atoms by up to 0.02 Å, which is averaged out in the structure that is given."]}, "run_times": {"this_property": ["r²SCAN single point with electric field gradients (9 atoms, 1,440 k-points, spin-polarised): 13 min on 16 vCPUs (Intel Xeon).", "r²SCAN single point with electric field gradients on a coarser k-mesh as a check (9 atoms, 660 k-points, spin-polarised): 2.4 min on 16 vCPUs (Intel Xeon).", "r²SCAN single point (9 atoms, 468 k-points, spin-polarised): 11 min on 16 vCPUs (AMD EPYC).", "Together these used 6.9 vCPU-hours."]}}